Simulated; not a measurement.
{"formula": "TiFe6Sn6", "space_group": "P6/mmm", "property": "magnetic moments under pressure", "method": {"name": "r²SCAN, from cells of slightly less and more volume with the shape and atoms relaxed, at 0 K", "program": "dft", "known_error": "In our tests of r²SCAN on three strongly magnetic metals, the net moment's fall with pressure was within 12% of the measured one in two of them, but three times too small in YFe₂, and in 29 crystals whose d ln m/d ln V was 1 or more, another meta-GGA found no magnetic order in half, and typically differed by a factor of two in the rest."}, "notes": ["The values leave out spin–orbit coupling.", "The remaining notes are on the crystal's structure and ground state.", "r²SCAN puts the magnetic metals Cr, Fe and Co too low in energy beside many of their compounds, so one that has been made can seem unstable, most of all where that element is among its competing phases. r²SCAN puts grey tin, the reference for Sn, about 0.1 eV per atom too far below white tin, the metal (against the real difference in Mehl et al., arXiv:2010.07168). So a metal's formation energy can be about 0.1 eV too high for each Sn atom, as our fit to measured intermetallics also finds, with a wide scatter. That changes its energy above the hull only where elemental Sn is a competing phase.", "r²SCAN can give a metal moments that are too large, or that the real one lacks, and can choose the wrong order."], "values": {"log_moment_slope_with_log_volume": 0.7, "hydrostatic_bulk_modulus_GPa": 111}, "structure": {"cell": {"a": 5.323, "c": 8.918}, "sites": [["Ti", "1a", 0, 0, 0], ["Fe", "6i", 0.5, 0, 0.2476], ["Sn", "2c", "1/3", "2/3", 0], ["Sn", "2d", "1/3", "2/3", 0.5], ["Sn", "2e", 0, 0, 0.3193]], "relaxed_in": "r²SCAN", "starting_structure": "a guess, made by putting other elements into a known structure and scaling its cell"}, "ground_state": {"method": "r²SCAN", "program": "dft", "energy_above_hull_meV_per_atom": 76, "magnetic_order": "antiferromagnetic"}, "notes_on_the_results": {"notes": ["With 2% less and more volume (steps of 0.02 in ln V), and the shape and atoms relaxed, in the same magnetic order, the pressure changes by +2.33 and −2.10 GPa, which is a bulk modulus of 111 GPa. Each 1% of volume changes a by 0.33% and c by 0.35%.", "The integral of the spin density's size, which is 1.38 μB per atom, changes by −1.42% when squeezed and by +1.40% when stretched, so d ln m/d ln V is 0.70."]}, "run_times": {"this_property": ["r²SCAN relaxation in a fixed cell, 5 runs (13 atoms, 600 k-points, spin-polarised): from 45 s (2 steps) to 2.4 min (4 steps) on 16 vCPUs (Intel Xeon), summing to 6.6 min."]}}